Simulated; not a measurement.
{"material": "amorphous Ga₀.₆Si₀.₄O₁.₄₆N₀.₁₆ on GaN", "family": "amorphous insulators on GaN and silicon carbide", "design": {"channel": "GaN", "host": "Ga", "guest": "Si", "share": 0.4, "nitrogen": 0.1}, "what": "one periodic stack of amorphous Ga₀.₆Si₀.₄O₁.₄₆N₀.₁₆ and GaN(0001), with two interfaces", "formula": "Ga150H18N130O79Si20", "method": "Quenched from the melt with the learned potential PET-MAD, and partly relaxed in r²SCAN with the channel's inner planes held. The barriers use this stack's line-up, HSE06 edges for the channel, and dielectric-dependent PBE0 edges for the vibrating glass. The channel is two mirrored halves, whose backs are capped with hydrogen and face each other across a gap.", "check_against_measurements": {"summary": "Barriers for holes were compared with 18 photoemission values from three groups, mostly of simple oxides on GaN. A change of insulator within one group's values was 0.63 eV off, against 1.03 eV for predicting no change, but among the metal oxides alone it was hardly better than predicting no change. Barriers for electrons failed the same check (1.6 eV off, no better than no change), and oxynitrides, the interface's own dipole and the other properties are unchecked.", "properties": {"barrier for holes": {"bar": "missed, with an error in a change of 0.63 eV, where 0.5 was allowed and predicting no change gives 1.03", "least_change_taken_as_resolved": "0.65 eV"}}, "failed": {"barrier for electrons": "an error in a change of 1.63 eV, against a bar of 0.50 and 1.60 for predicting no change"}}, "known_limit": "Against 12 measured cases on GaN and SiC, ten of this method's conduction edges were within about 0.8 eV, as often high as low. MgO's was about 3 eV too low, and that of an oxide of Al and Ti 1.5 eV too high. So a change in the barrier for electrons between insulators was no better than predicting none.", "caveats": ["By our own rule, a cell is partly crystallised if its cations' strongest Bragg peak is over half a perfect crystal's. Glassy ones have 0.15 to 0.4 of it, and some lie between.", "The hybrid's gaps of these glasses can miss those of real films by about 2 eV either way. Silica's is 9.9 eV against a measured 8.9 (Afanas'ev and Stesmans, 2000), and MgO's barriers on GaN are 2.3 eV for holes and 0.1 for electrons, against a measured 1.2 and 2.8 (Supardan and colleagues, 2019)."], "against_photoemission": "This very pair wasn't compared. In the check's Ga₂O₃ on GaN, the insulator's conduction edge over the channel's valence edge is 0.38 eV below one group's measured value, and the barrier for holes is within 0.1 eV of one group's measured value. Nitrogen moves the valence edge, and this design may miss by another amount.", "quench_ps": 13.8, "partly_crystallised": false, "strongest_bragg_peak_of_the_cations": 0.196, "barriers_ev": {"electrons": 1.768, "holes": 0.789}, "r2scan_gap_at_one_k_point_ev": 1.291, "largest_force_left_ev_angstrom": 0.073, "structure_from_learned_potential": {"lattice_angstrom": [[9.567, 5.524, 0.0], [-9.567, 5.524, 0.0], [0.0, 0.0, 48.288]], "sites_fractional": [["Ga", 0.0031, 0.4981, 0.5812], ["Ga", 0.1653, 0.8389, 0.5817], ["Ga", 0.9956, 0.9946, 0.5786], ["Ga", 0.1674, 0.3298, 0.5803], ["Ga", 0.334, 0.6695, 0.5795], ["Ga", 0.3416, 0.1691, 0.5813], ["Ga", 0.4987, 0.5003, 0.582], ["Ga", 0.6687, 0.834, 0.578], ["Ga", 0.5016, 0.0036, 0.5781], ["Ga", 0.6689, 0.3353, 0.5835], ["Ga", 0.8316, 0.6595, 0.5792], ["Ga", 0.8357, 0.1689, 0.5802], ["N", 0.1664, 0.6698, 0.5687], ["N", 0.3328, 0.9984, 0.567], ["N", 0.1686, 0.1611, 0.5681], ["N", 0.3326, 0.5016, 0.568], ["N", 0.5002, 0.8338, 0.5664], ["N", 0.5054, 0.338, 0.5681], ["N", 0.6666, 0.6656, 0.5677], ["N", 0.8329, 0.003, 0.5663], ["N", 0.6693, 0.171, 0.5679], ["N", 0.8351, 0.4939, 0.5676], ["N", 0.9977, 0.8289, 0.5666], ["N", 0.0022, 0.333, 0.5673], ["Ga", 0.1661, 0.6673, 0.5276], ["Ga", 0.3324, 0.9995, 0.5269], ["Ga", 0.1675, 0.1658, 0.5274], ["Ga", 0.3336, 0.5002, 0.5274], ["Ga", 0.4996, 0.8333, 0.5264], ["Ga", 0.5014, 0.3341, 0.5278], ["Ga", 0.6664, 0.6658, 0.5271], ["Ga", 0.8334, 0.0009, 0.5264], ["Ga", 0.6676, 0.1684, 0.5273], ["Ga", 0.8332, 0.4981, 0.5274], ["Ga", 0.0001, 0.8325, 0.5267], ["Ga", 0.0004, 0.3336, 0.5271], ["N", 0.0, 0.5, 0.514], ["N", 0.1667, 0.8333, 0.514], ["N", 0.0, 0.0, 0.514], ["N", 0.1667, 0.3333, 0.514], ["N", 0.3333, 0.6667, 0.514], ["N", 0.3333, 0.1667, 0.514], ["N", 0.5, 0.5, 0.514], ["N", 0.6667, 0.8333, 0.514], ["N", 0.5, 0.0, 0.514], ["N", 0.6667, 0.3333, 0.514], ["N", 0.8333, 0.6667, 0.514], ["N", 0.8333, 0.1667, 0.514], ["Ga", 0.0, 0.5, 0.4735], ["Ga", 0.1667, 0.8333, 0.4735], ["Ga", 0.0, 0.0, 0.4735], ["Ga", 0.1667, 0.3333, 0.4735], ["Ga", 0.3333, 0.6667, 0.4735], ["Ga", 0.3333, 0.1667, 0.4735], ["Ga", 0.5, 0.5, 0.4735], ["Ga", 0.6667, 0.8333, 0.4735], ["Ga", 0.5, 0.0, 0.4735], ["Ga", 0.6667, 0.3333, 0.4735], ["Ga", 0.8333, 0.6667, 0.4735], ["Ga", 0.8333, 0.1667, 0.4735], ["N", 0.1667, 0.6667, 0.4602], ["N", 0.3333, 1.0, 0.4602], ["N", 0.1667, 0.1667, 0.4602], ["N", 0.3333, 0.5, 0.4602], ["N", 0.5, 0.8333, 0.4602], ["N", 0.5, 0.3333, 0.4602], ["N", 0.6667, 0.6667, 0.4602], ["N", 0.8333, 1.0, 0.4602], ["N", 0.6667, 0.1667, 0.4602], ["N", 0.8333, 0.5, 0.4602], ["N", 0.0, 0.8333, 0.4602], ["N", 1.0, 0.3333, 0.4602], ["Ga", 0.1667, 0.6667, 0.4197], ["Ga", 0.3333, 1.0, 0.4197], ["Ga", 0.1667, 0.1667, 0.4197], ["Ga", 0.3333, 0.5, 0.4197], ["Ga", 0.5, 0.8333, 0.4197], ["Ga", 0.5, 0.3333, 0.4197], ["Ga", 0.6667, 0.6667, 0.4197], ["Ga", 0.8333, 1.0, 0.4197], ["Ga", 0.6667, 0.1667, 0.4197], ["Ga", 0.8333, 0.5, 0.4197], ["Ga", 0.0, 0.8333, 0.4197], ["Ga", 1.0, 0.3333, 0.4197], ["N", 0.0, 0.5, 0.4064], ["N", 0.1667, 0.8333, 0.4064], ["N", 0.0, 0.0, 0.4064], ["N", 0.1667, 0.3333, 0.4064], ["N", 0.3333, 0.6667, 0.4064], ["N", 0.3333, 0.1667, 0.4064], ["N", 0.5, 0.5, 0.4064], ["N", 0.6667, 0.8333, 0.4064], ["N", 0.5, 0.0, 0.4064], ["N", 0.6667, 0.3333, 0.4064], ["N", 0.8333, 0.6667, 0.4064], ["N", 0.8333, 0.1667, 0.4064], ["Ga", 0.0, 0.5, 0.3659], ["Ga", 0.1667, 0.8333, 0.3659], ["Ga", 0.0, 0.0, 0.3659], ["Ga", 0.1667, 0.3333, 0.3659], ["Ga", 0.3333, 0.6667, 0.3659], ["Ga", 0.3333, 0.1667, 0.3659], ["Ga", 0.5, 0.5, 0.3659], ["Ga", 0.6667, 0.8333, 0.3659], ["Ga", 0.5, 0.0, 0.3659], ["Ga", 0.6667, 0.3333, 0.3659], ["Ga", 0.8333, 0.6667, 0.3659], ["Ga", 0.8333, 0.1667, 0.3659], ["N", 0.1667, 0.6667, 0.3526], ["N", 0.3333, 1.0, 0.3526], ["N", 0.1667, 0.1667, 0.3526], ["N", 0.3333, 0.5, 0.3526], ["N", 0.5, 0.8333, 0.3526], ["N", 0.5, 0.3333, 0.3526], ["N", 0.6667, 0.6667, 0.3526], ["N", 0.8333, 1.0, 0.3526], ["N", 0.6667, 0.1667, 0.3526], ["N", 0.8333, 0.5, 0.3526], ["N", 0.0, 0.8333, 0.3526], ["N", 1.0, 0.3333, 0.3526], ["H", 0.3333, 1.0, 0.3315], ["H", 0.1667, 0.1667, 0.3315], ["H", 0.3333, 0.5, 0.3315], ["H", 0.5, 0.8333, 0.3315], ["H", 0.6667, 0.6667, 0.3315], ["H", 0.6667, 0.1667, 0.3315], ["H", 0.8333, 0.5, 0.3315], ["H", 0.0, 0.8333, 0.3315], ["H", 1.0, 0.3333, 0.3315], ["Ga", 0.0009, 0.5001, 0.0002], ["Ga", 0.1624, 0.8321, 0.998], ["Ga", 0.0037, 0.9999, 0.9974], ["Ga", 0.1714, 0.337, 0.0009], ["Ga", 0.3429, 0.6679, 0.0003], ["Ga", 0.3344, 0.165, 0.999], ["Ga", 0.5022, 0.5011, 0.0038], ["Ga", 0.675, 0.8411, 0.0004], ["Ga", 0.4957, 0.9951, 0.9955], ["Ga", 0.6656, 0.3328, 0.0015], ["Ga", 0.8338, 0.6673, 0.0016], ["Ga", 0.833, 0.1716, 0.0023], ["N", 0.1714, 0.6676, 0.0105], ["N", 0.3308, 0.9945, 0.0119], ["N", 0.1675, 0.1666, 0.0122], ["N", 0.3372, 0.5029, 0.0152], ["N", 0.5052, 0.8374, 0.0124], ["N", 0.501, 0.3331, 0.0139], ["N", 0.6676, 0.6716, 0.0141], ["N", 0.8406, 0.0066, 0.013], ["N", 0.6581, 0.162, 0.013], ["N", 0.8344, 0.4984, 0.014], ["N", 0.0019, 0.8347, 0.0137], ["N", 0.0046, 0.3374, 0.0138], ["Ga", 0.1675, 0.6675, 0.053], ["Ga", 0.3334, 0.9989, 0.0526], ["Ga", 0.1665, 0.1659, 0.053], ["Ga", 0.3334, 0.5005, 0.0548], ["Ga", 0.5011, 0.835, 0.0532], ["Ga", 0.4998, 0.3323, 0.0543], ["Ga", 0.6671, 0.6681, 0.0544], ["Ga", 0.8353, 0.0008, 0.0536], ["Ga", 0.6641, 0.1649, 0.0536], ["Ga", 0.8335, 0.4997, 0.0542], ["Ga", 0.0012, 0.8345, 0.0537], ["Ga", 0.0011, 0.3342, 0.0541], ["N", 0.0, 0.5, 0.067], ["N", 0.1667, 0.8333, 0.067], ["N", 0.0, 0.0, 0.067], ["N", 0.1667, 0.3333, 0.067], ["N", 0.3333, 0.6667, 0.067], ["N", 0.3333, 0.1667, 0.067], ["N", 0.5, 0.5, 0.067], ["N", 0.6667, 0.8333, 0.067], ["N", 0.5, 0.0, 0.067], ["N", 0.6667, 0.3333, 0.067], ["N", 0.8333, 0.6667, 0.067], ["N", 0.8333, 0.1667, 0.067], ["Ga", 0.0, 0.5, 0.1076], ["Ga", 0.1667, 0.8333, 0.1076], ["Ga", 0.0, 0.0, 0.1076], ["Ga", 0.1667, 0.3333, 0.1076], ["Ga", 0.3333, 0.6667, 0.1076], ["Ga", 0.3333, 0.1667, 0.1076], ["Ga", 0.5, 0.5, 0.1076], ["Ga", 0.6667, 0.8333, 0.1076], ["Ga", 0.5, 0.0, 0.1076], ["Ga", 0.6667, 0.3333, 0.1076], ["Ga", 0.8333, 0.6667, 0.1076], ["Ga", 0.8333, 0.1667, 0.1076], ["N", 0.1667, 0.6667, 0.1208], ["N", 0.3333, 1.0, 0.1208], ["N", 0.1667, 0.1667, 0.1208], ["N", 0.3333, 0.5, 0.1208], ["N", 0.5, 0.8333, 0.1208], ["N", 0.5, 0.3333, 0.1208], ["N", 0.6667, 0.6667, 0.1208], ["N", 0.8333, 1.0, 0.1208], ["N", 0.6667, 0.1667, 0.1208], ["N", 0.8333, 0.5, 0.1208], ["N", 0.0, 0.8333, 0.1208], ["N", 1.0, 0.3333, 0.1208], ["Ga", 0.1667, 0.6667, 0.1614], ["Ga", 0.3333, 1.0, 0.1614], ["Ga", 0.1667, 0.1667, 0.1614], ["Ga", 0.3333, 0.5, 0.1614], ["Ga", 0.5, 0.8333, 0.1614], ["Ga", 0.5, 0.3333, 0.1614], ["Ga", 0.6667, 0.6667, 0.1614], ["Ga", 0.8333, 1.0, 0.1614], ["Ga", 0.6667, 0.1667, 0.1614], ["Ga", 0.8333, 0.5, 0.1614], ["Ga", 0.0, 0.8333, 0.1614], ["Ga", 1.0, 0.3333, 0.1614], ["N", 0.0, 0.5, 0.1746], ["N", 0.1667, 0.8333, 0.1746], ["N", 0.0, 0.0, 0.1746], ["N", 0.1667, 0.3333, 0.1746], ["N", 0.3333, 0.6667, 0.1746], ["N", 0.3333, 0.1667, 0.1746], ["N", 0.5, 0.5, 0.1746], ["N", 0.6667, 0.8333, 0.1746], ["N", 0.5, 0.0, 0.1746], ["N", 0.6667, 0.3333, 0.1746], ["N", 0.8333, 0.6667, 0.1746], ["N", 0.8333, 0.1667, 0.1746], ["Ga", 0.0, 0.5, 0.2151], ["Ga", 0.1667, 0.8333, 0.2151], ["Ga", 0.0, 0.0, 0.2151], ["Ga", 0.1667, 0.3333, 0.2151], ["Ga", 0.3333, 0.6667, 0.2151], ["Ga", 0.3333, 0.1667, 0.2151], ["Ga", 0.5, 0.5, 0.2151], ["Ga", 0.6667, 0.8333, 0.2151], ["Ga", 0.5, 0.0, 0.2151], ["Ga", 0.6667, 0.3333, 0.2151], ["Ga", 0.8333, 0.6667, 0.2151], ["Ga", 0.8333, 0.1667, 0.2151], ["N", 0.1667, 0.6667, 0.2284], ["N", 0.3333, 1.0, 0.2284], ["N", 0.1667, 0.1667, 0.2284], ["N", 0.3333, 0.5, 0.2284], ["N", 0.5, 0.8333, 0.2284], ["N", 0.5, 0.3333, 0.2284], ["N", 0.6667, 0.6667, 0.2284], ["N", 0.8333, 1.0, 0.2284], ["N", 0.6667, 0.1667, 0.2284], ["N", 0.8333, 0.5, 0.2284], ["N", 0.0, 0.8333, 0.2284], ["N", 1.0, 0.3333, 0.2284], ["H", 0.3333, 1.0, 0.2495], ["H", 0.1667, 0.1667, 0.2495], ["H", 0.3333, 0.5, 0.2495], ["H", 0.5, 0.8333, 0.2495], ["H", 0.6667, 0.6667, 0.2495], ["H", 0.6667, 0.1667, 0.2495], ["H", 0.8333, 0.5, 0.2495], ["H", 0.0, 0.8333, 0.2495], ["H", 1.0, 0.3333, 0.2495], ["O", 0.9541, 0.6179, 0.7155], ["Si", 0.7297, 0.1966, 0.6986], ["O", 0.5735, 0.7741, 0.91], ["O", 0.4418, 0.5992, 0.665], ["O", 0.1831, 0.4278, 0.7855], ["O", 0.7886, 0.7448, 0.8741], ["Ga", 0.8291, 0.449, 0.7389], ["Ga", 0.5553, 0.1673, 0.6418], ["O", 0.0498, 0.2811, 0.6631], ["Ga", 0.868, 0.9344, 0.7499], ["N", 0.1352, 0.9643, 0.7581], ["O", 0.8202, 0.8281, 0.9217], ["O", 0.8731, 0.7226, 0.6657], ["O", 0.4596, 0.8768, 0.7539], ["O", 0.7462, 0.6205, 0.8117], ["O", 0.5418, 0.6142, 0.8593], ["O", 0.037, 0.4974, 0.6196], ["O", 0.599, 0.4684, 0.6641], ["O", 0.5647, 0.0164, 0.8247], ["O", 0.4068, 0.1361, 0.8124], ["O", 0.7313, 0.3318, 0.7111], ["O", 0.723, 0.4819, 0.7634], ["O", 0.8425, 0.0762, 0.9216], ["Ga", 0.0764, 0.5201, 0.783], ["O", 0.1684, 0.3105, 0.6168], ["O", 0.1871, 0.2976, 0.7218], ["Ga", 0.0848, 0.6498, 0.9351], ["O", 0.9402, 0.718, 0.7727], ["Si", 0.4114, 0.1955, 0.8769], ["Ga", 0.0682, 0.8098, 0.7328], ["O", 0.4951, 0.4886, 0.964], ["O", 0.1413, 0.6903, 0.6709], ["O", 0.0741, 0.4743, 0.7038], ["O", 0.819, 0.189, 0.874], ["O", 0.4448, 0.1754, 0.9083], ["O", 0.054, 0.3162, 0.906], ["O", 0.8586, 0.1807, 0.7091], ["Ga", 0.964, 0.8085, 0.6335], ["O", 0.1024, 0.7977, 0.9591], ["O", 0.2645, 0.4692, 0.8646], ["Si", 0.8394, 0.9589, 0.9417], ["Ga", 0.8287, 0.5016, 0.8249], ["N", 0.1469, 0.8435, 0.622], ["Ga", 0.5181, 0.8329, 0.9415], ["O", 0.7379, 0.9045, 0.8397], ["O", 0.9715, 0.4926, 0.9597], ["O", 0.111, 0.8952, 0.8155], ["Ga", 0.9102, 0.3228, 0.6442], ["O", 0.4939, 0.5106, 0.6189], ["Ga", 0.557, 0.7567, 0.7629], ["O", 0.8407, 0.6339, 0.6167], ["O", 0.3916, 0.1634, 0.6171], ["Ga", 0.4208, 0.0865, 0.9405], ["O", 0.9938, 0.1233, 0.759], ["Ga", 0.9743, 0.1002, 0.7987], ["N", 0.9761, 0.9605, 0.9586], ["Ga", 0.1782, 0.1496, 0.7532], ["N", 0.1457, 0.1848, 0.8156], ["Si", 0.468, 0.4778, 0.6515], ["O", 0.9057, 0.9097, 0.79], ["Ga", 0.2932, 0.4324, 0.7487], ["O", 0.3533, 0.1677, 0.9623], ["Si", 0.9472, 0.7952, 0.9461], ["O", 0.6457, 0.8541, 0.6162], ["Ga", 0.1586, 0.6807, 0.634], ["O", 0.8282, 0.2181, 0.9664], ["O", 0.3972, 0.6613, 0.9621], ["O", 0.5454, 0.1889, 0.8602], ["O", 0.636, 0.7526, 0.7003], ["N", 0.8167, 0.6621, 0.9637], ["Ga", 0.8248, 0.9963, 0.6344], ["O", 0.2122, 0.3894, 0.9649], ["Si", 0.358, 0.4986, 0.951], ["Ga", 0.262, 0.0318, 0.6418], ["O", 0.9986, 0.5473, 0.8128], ["N", 0.7125, 0.2945, 0.8191], ["O", 0.6982, 0.7093, 0.7609], ["Si", 0.2591, 0.3399, 0.7999], ["Si", 0.5067, 0.7386, 0.6835], ["O", 0.2005, 0.6303, 0.9137], ["Ga", 0.6621, 0.5171, 0.9478], ["O", 0.3609, 0.4895, 0.9187], ["O", 0.1309, 0.0879, 0.6478], ["Si", 0.3996, 0.4641, 0.8547], ["O", 0.9185, 0.9254, 0.6135], ["Ga", 0.7528, 0.2979, 0.8621], ["O", 0.6947, 0.8916, 0.9614], ["Ga", 0.2119, 0.4803, 0.8993], ["Si", 0.039, 0.8775, 0.7863], ["Si", 0.827, 0.3436, 0.9508], ["O", 0.6904, 0.3323, 0.6226], ["O", 0.6639, 0.5681, 0.911], ["O", 0.5861, 0.0499, 0.7109], ["Si", 0.6646, 0.9526, 0.8167], ["O", 0.9689, 0.7109, 0.917], ["Si", 0.6804, 0.7226, 0.9009], ["Ga", 0.7798, 0.2466, 0.7873], ["O", 0.8546, 0.1662, 0.6191], ["Ga", 0.7655, 0.5202, 0.6484], ["O", 0.6878, 0.359, 0.9601], ["O", 0.2687, 0.0736, 0.8643], ["O", 0.924, 0.8629, 0.7206], ["Ga", 0.838, 0.6135, 0.8884], ["N", 0.3238, 0.3098, 0.7696], ["O", 0.5385, 0.8665, 0.661], ["O", 0.8202, 0.3136, 0.9182], ["Ga", 0.3026, 0.7333, 0.7365], ["O", 0.1488, 0.6589, 0.7574], ["N", 0.4038, 0.0534, 0.6654], ["Si", 0.7666, 0.6304, 0.7768], ["O", 0.3233, 0.3379, 0.66], ["O", 0.3847, 0.4382, 0.821], ["O", 0.5248, 0.0039, 0.6171], ["Ga", 0.3849, 0.9318, 0.6925], ["Ga", 0.2292, 0.075, 0.8276], ["O", 0.8462, 0.9738, 0.6693], ["O", 0.8953, 0.472, 0.6653], ["O", 0.4281, 0.3461, 0.8694], ["Ga", 0.0432, 0.2956, 0.7031], ["Si", 0.6034, 0.0104, 0.7439], ["O", 0.2414, 0.8531, 0.7175], ["O", 0.8039, 0.095, 0.8018], ["Si", 0.891, 0.2219, 0.9043], ["O", 0.7006, 0.9358, 0.7458], ["N", 0.8192, 0.487, 0.8635], ["N", 0.4698, 0.9626, 0.9556], ["Si", 0.5077, 0.8569, 0.6287], ["O", 0.9129, 0.3803, 0.7638], ["O", 0.579, 0.8117, 0.7987], ["O", 0.3941, 0.6202, 0.7454], ["Ga", 0.697, 0.7232, 0.8386], ["Si", 0.5445, 0.154, 0.826], ["O", 0.7234, 0.1956, 0.6643], ["O", 0.6478, 0.1459, 0.7617], ["Si", 0.1686, 0.2508, 0.6468], ["Ga", 0.8169, 0.8216, 0.6887], ["O", 0.3938, 0.7632, 0.7008], ["Si", 0.0182, 0.5672, 0.6894], ["O", 0.3506, 0.7274, 0.6189]]}, "structure_after_r2scan": {"lattice_angstrom": [[9.567, 5.524, 0.0], [-9.567, 5.524, 0.0], [0.0, 0.0, 48.288]], "sites_fractional": [["Ga", 0.0037, 0.4997, 0.582], ["Ga", 0.1658, 0.8412, 0.5823], ["Ga", 0.9962, 0.9972, 0.579], ["Ga", 0.1671, 0.3294, 0.5809], ["Ga", 0.334, 0.6704, 0.5803], ["Ga", 0.3412, 0.1702, 0.5818], ["Ga", 0.4984, 0.5015, 0.5825], ["Ga", 0.6685, 0.835, 0.5786], ["Ga", 0.5019, 0.0047, 0.5789], ["Ga", 0.6692, 0.3356, 0.5842], ["Ga", 0.832, 0.661, 0.58], ["Ga", 0.8358, 0.1709, 0.5808], ["N", 0.1669, 0.6714, 0.569], ["N", 0.3337, 0.9999, 0.5673], ["N", 0.1692, 0.1622, 0.5679], ["N", 0.3315, 0.5018, 0.5684], ["N", 0.5001, 0.8346, 0.5668], ["N", 0.5058, 0.3395, 0.5686], ["N", 0.6668, 0.6667, 0.5681], ["N", 0.8326, 0.0043, 0.5667], ["N", 0.6693, 0.1714, 0.5681], ["N", 0.8355, 0.4956, 0.5682], ["N", 0.9977, 0.8305, 0.567], ["N", 0.0027, 0.3346, 0.5677], ["Ga", 0.1662, 0.6675, 0.5279], ["Ga", 0.3326, 0.9998, 0.5272], ["Ga", 0.1677, 0.1661, 0.5274], ["Ga", 0.3333, 0.5002, 0.5277], ["Ga", 0.4996, 0.8334, 0.5266], ["Ga", 0.5015, 0.3344, 0.5281], ["Ga", 0.6665, 0.6659, 0.5274], ["Ga", 0.8334, 0.0012, 0.5267], ["Ga", 0.6676, 0.1685, 0.5275], ["Ga", 0.8332, 0.4983, 0.5278], ["Ga", 0.0, 0.8326, 0.527], ["Ga", 0.0005, 0.3338, 0.5274], ["N", 0.0, 0.5, 0.514], ["N", 0.1667, 0.8333, 0.514], ["N", 0.0, 0.0, 0.514], ["N", 0.1667, 0.3333, 0.514], ["N", 0.3333, 0.6667, 0.514], ["N", 0.3333, 0.1667, 0.514], ["N", 0.5, 0.5, 0.514], ["N", 0.6667, 0.8333, 0.514], ["N", 0.5, 0.0, 0.514], ["N", 0.6667, 0.3333, 0.514], ["N", 0.8333, 0.6667, 0.514], ["N", 0.8333, 0.1667, 0.514], ["Ga", 0.0, 0.5, 0.4735], ["Ga", 0.1667, 0.8333, 0.4735], ["Ga", 0.0, 0.0, 0.4735], ["Ga", 0.1667, 0.3333, 0.4735], ["Ga", 0.3333, 0.6667, 0.4735], ["Ga", 0.3333, 0.1667, 0.4735], ["Ga", 0.5, 0.5, 0.4735], ["Ga", 0.6667, 0.8333, 0.4735], ["Ga", 0.5, 0.0, 0.4735], ["Ga", 0.6667, 0.3333, 0.4735], ["Ga", 0.8333, 0.6667, 0.4735], ["Ga", 0.8333, 0.1667, 0.4735], ["N", 0.1667, 0.6667, 0.4602], ["N", 0.3333, 1.0, 0.4602], ["N", 0.1667, 0.1667, 0.4602], ["N", 0.3333, 0.5, 0.4602], ["N", 0.5, 0.8333, 0.4602], ["N", 0.5, 0.3333, 0.4602], ["N", 0.6667, 0.6667, 0.4602], ["N", 0.8333, 1.0, 0.4602], ["N", 0.6667, 0.1667, 0.4602], ["N", 0.8333, 0.5, 0.4602], ["N", 0.0, 0.8333, 0.4602], ["N", 1.0, 0.3333, 0.4602], ["Ga", 0.1667, 0.6667, 0.4197], ["Ga", 0.3333, 1.0, 0.4197], ["Ga", 0.1667, 0.1667, 0.4197], ["Ga", 0.3333, 0.5, 0.4197], ["Ga", 0.5, 0.8333, 0.4197], ["Ga", 0.5, 0.3333, 0.4197], ["Ga", 0.6667, 0.6667, 0.4197], ["Ga", 0.8333, 1.0, 0.4197], ["Ga", 0.6667, 0.1667, 0.4197], ["Ga", 0.8333, 0.5, 0.4197], ["Ga", 0.0, 0.8333, 0.4197], ["Ga", 1.0, 0.3333, 0.4197], ["N", 0.0, 0.5, 0.4064], ["N", 0.1667, 0.8333, 0.4064], ["N", 0.0, 0.0, 0.4064], ["N", 0.1667, 0.3333, 0.4064], ["N", 0.3333, 0.6667, 0.4064], ["N", 0.3333, 0.1667, 0.4064], ["N", 0.5, 0.5, 0.4064], ["N", 0.6667, 0.8333, 0.4064], ["N", 0.5, 0.0, 0.4064], ["N", 0.6667, 0.3333, 0.4064], ["N", 0.8333, 0.6667, 0.4064], ["N", 0.8333, 0.1667, 0.4064], ["Ga", 0.0, 0.5, 0.3659], ["Ga", 0.1667, 0.8333, 0.3659], ["Ga", 0.0, 0.0, 0.3659], ["Ga", 0.1667, 0.3333, 0.3659], ["Ga", 0.3333, 0.6667, 0.3659], ["Ga", 0.3333, 0.1667, 0.3659], ["Ga", 0.5, 0.5, 0.3659], ["Ga", 0.6667, 0.8333, 0.3659], ["Ga", 0.5, 0.0, 0.3659], ["Ga", 0.6667, 0.3333, 0.3659], ["Ga", 0.8333, 0.6667, 0.3659], ["Ga", 0.8333, 0.1667, 0.3659], ["N", 0.1667, 0.6667, 0.3526], ["N", 0.3333, 1.0, 0.3526], ["N", 0.1667, 0.1667, 0.3526], ["N", 0.3333, 0.5, 0.3526], ["N", 0.5, 0.8333, 0.3526], ["N", 0.5, 0.3333, 0.3526], ["N", 0.6667, 0.6667, 0.3526], ["N", 0.8333, 1.0, 0.3526], ["N", 0.6667, 0.1667, 0.3526], ["N", 0.8333, 0.5, 0.3526], ["N", 0.0, 0.8333, 0.3526], ["N", 1.0, 0.3333, 0.3526], ["H", 0.3333, 1.0, 0.3315], ["H", 0.1667, 0.1667, 0.3315], ["H", 0.3333, 0.5, 0.3315], ["H", 0.5, 0.8333, 0.3315], ["H", 0.6667, 0.6667, 0.3315], ["H", 0.6667, 0.1667, 0.3315], ["H", 0.8333, 0.5, 0.3315], ["H", 0.0, 0.8333, 0.3315], ["H", 1.0, 0.3333, 0.3315], ["Ga", 0.9984, 0.4982, 0.0002], ["Ga", 0.1589, 0.8306, 0.9979], ["Ga", 0.9993, 0.9968, 0.9971], ["Ga", 0.1687, 0.3346, 0.001], ["Ga", 0.3402, 0.6658, 0.0004], ["Ga", 0.3322, 0.1631, 0.9992], ["Ga", 0.5002, 0.4996, 0.0035], ["Ga", 0.6719, 0.8391, 0.0001], ["Ga", 0.4922, 0.9918, 0.9956], ["Ga", 0.6637, 0.3309, 0.0013], ["Ga", 0.8311, 0.6644, 0.0013], ["Ga", 0.8303, 0.1694, 0.0023], ["N", 0.1689, 0.6661, 0.0106], ["N", 0.3283, 0.9924, 0.0121], ["N", 0.1647, 0.1641, 0.0121], ["N", 0.3352, 0.501, 0.0152], ["N", 0.5027, 0.8351, 0.0126], ["N", 0.4996, 0.3319, 0.0139], ["N", 0.6653, 0.6701, 0.014], ["N", 0.8373, 0.0046, 0.013], ["N", 0.6557, 0.1603, 0.0131], ["N", 0.8325, 0.4963, 0.0141], ["N", 0.9984, 0.8327, 0.0136], ["N", 0.0023, 0.3357, 0.0139], ["Ga", 0.1671, 0.6673, 0.0529], ["Ga", 0.333, 0.9984, 0.0526], ["Ga", 0.1659, 0.1654, 0.0529], ["Ga", 0.3333, 0.5003, 0.0547], ["Ga", 0.5009, 0.8348, 0.0532], ["Ga", 0.4997, 0.3323, 0.0541], ["Ga", 0.6668, 0.668, 0.0542], ["Ga", 0.8348, 0.0005, 0.0535], ["Ga", 0.6636, 0.1649, 0.0535], ["Ga", 0.8332, 0.4995, 0.0541], ["Ga", 0.0006, 0.8342, 0.0535], ["Ga", 0.0008, 0.3341, 0.054], ["N", 0.0, 0.5, 0.067], ["N", 0.1667, 0.8333, 0.067], ["N", 0.0, 0.0, 0.067], ["N", 0.1667, 0.3333, 0.067], ["N", 0.3333, 0.6667, 0.067], ["N", 0.3333, 0.1667, 0.067], ["N", 0.5, 0.5, 0.067], ["N", 0.6667, 0.8333, 0.067], ["N", 0.5, 0.0, 0.067], ["N", 0.6667, 0.3333, 0.067], ["N", 0.8333, 0.6667, 0.067], ["N", 0.8333, 0.1667, 0.067], ["Ga", 0.0, 0.5, 0.1076], ["Ga", 0.1667, 0.8333, 0.1076], ["Ga", 0.0, 0.0, 0.1076], ["Ga", 0.1667, 0.3333, 0.1076], ["Ga", 0.3333, 0.6667, 0.1076], ["Ga", 0.3333, 0.1667, 0.1076], ["Ga", 0.5, 0.5, 0.1076], ["Ga", 0.6667, 0.8333, 0.1076], ["Ga", 0.5, 0.0, 0.1076], ["Ga", 0.6667, 0.3333, 0.1076], ["Ga", 0.8333, 0.6667, 0.1076], ["Ga", 0.8333, 0.1667, 0.1076], ["N", 0.1667, 0.6667, 0.1208], ["N", 0.3333, 1.0, 0.1208], ["N", 0.1667, 0.1667, 0.1208], ["N", 0.3333, 0.5, 0.1208], ["N", 0.5, 0.8333, 0.1208], ["N", 0.5, 0.3333, 0.1208], ["N", 0.6667, 0.6667, 0.1208], ["N", 0.8333, 1.0, 0.1208], ["N", 0.6667, 0.1667, 0.1208], ["N", 0.8333, 0.5, 0.1208], ["N", 0.0, 0.8333, 0.1208], ["N", 1.0, 0.3333, 0.1208], ["Ga", 0.1667, 0.6667, 0.1614], ["Ga", 0.3333, 1.0, 0.1614], ["Ga", 0.1667, 0.1667, 0.1614], ["Ga", 0.3333, 0.5, 0.1614], ["Ga", 0.5, 0.8333, 0.1614], ["Ga", 0.5, 0.3333, 0.1614], ["Ga", 0.6667, 0.6667, 0.1614], ["Ga", 0.8333, 1.0, 0.1614], ["Ga", 0.6667, 0.1667, 0.1614], ["Ga", 0.8333, 0.5, 0.1614], ["Ga", 0.0, 0.8333, 0.1614], ["Ga", 1.0, 0.3333, 0.1614], ["N", 0.0, 0.5, 0.1746], ["N", 0.1667, 0.8333, 0.1746], ["N", 0.0, 0.0, 0.1746], ["N", 0.1667, 0.3333, 0.1746], ["N", 0.3333, 0.6667, 0.1746], ["N", 0.3333, 0.1667, 0.1746], ["N", 0.5, 0.5, 0.1746], ["N", 0.6667, 0.8333, 0.1746], ["N", 0.5, 0.0, 0.1746], ["N", 0.6667, 0.3333, 0.1746], ["N", 0.8333, 0.6667, 0.1746], ["N", 0.8333, 0.1667, 0.1746], ["Ga", 0.0, 0.5, 0.2151], ["Ga", 0.1667, 0.8333, 0.2151], ["Ga", 0.0, 0.0, 0.2151], ["Ga", 0.1667, 0.3333, 0.2151], ["Ga", 0.3333, 0.6667, 0.2151], ["Ga", 0.3333, 0.1667, 0.2151], ["Ga", 0.5, 0.5, 0.2151], ["Ga", 0.6667, 0.8333, 0.2151], ["Ga", 0.5, 0.0, 0.2151], ["Ga", 0.6667, 0.3333, 0.2151], ["Ga", 0.8333, 0.6667, 0.2151], ["Ga", 0.8333, 0.1667, 0.2151], ["N", 0.1667, 0.6667, 0.2284], ["N", 0.3333, 1.0, 0.2284], ["N", 0.1667, 0.1667, 0.2284], ["N", 0.3333, 0.5, 0.2284], ["N", 0.5, 0.8333, 0.2284], ["N", 0.5, 0.3333, 0.2284], ["N", 0.6667, 0.6667, 0.2284], ["N", 0.8333, 1.0, 0.2284], ["N", 0.6667, 0.1667, 0.2284], ["N", 0.8333, 0.5, 0.2284], ["N", 0.0, 0.8333, 0.2284], ["N", 1.0, 0.3333, 0.2284], ["H", 0.3333, 1.0, 0.2495], ["H", 0.1667, 0.1667, 0.2495], ["H", 0.3333, 0.5, 0.2495], ["H", 0.5, 0.8333, 0.2495], ["H", 0.6667, 0.6667, 0.2495], ["H", 0.6667, 0.1667, 0.2495], ["H", 0.8333, 0.5, 0.2495], ["H", 0.0, 0.8333, 0.2495], ["H", 1.0, 0.3333, 0.2495], ["O", 0.962, 0.632, 0.7167], ["Si", 0.7394, 0.2068, 0.7005], ["O", 0.5666, 0.7702, 0.9099], ["O", 0.4397, 0.6032, 0.6668], ["O", 0.1985, 0.4465, 0.7887], ["O", 0.7959, 0.7501, 0.8742], ["Ga", 0.8459, 0.4623, 0.7409], ["Ga", 0.5615, 0.1721, 0.6429], ["O", 0.0525, 0.2872, 0.6642], ["Ga", 0.88, 0.9549, 0.7513], ["N", 0.1371, 0.9783, 0.7593], ["O", 0.808, 0.817, 0.922], ["O", 0.8765, 0.7336, 0.6667], ["O", 0.4661, 0.89, 0.7557], ["O", 0.7509, 0.6297, 0.8133], ["O", 0.5533, 0.625, 0.8651], ["O", 0.0388, 0.5015, 0.6205], ["O", 0.5986, 0.4756, 0.6634], ["O", 0.5668, 0.0238, 0.8259], ["O", 0.4082, 0.1436, 0.8136], ["O", 0.7456, 0.3438, 0.7132], ["O", 0.7375, 0.4906, 0.7658], ["O", 0.8348, 0.0715, 0.9213], ["Ga", 0.0862, 0.531, 0.7854], ["O", 0.1554, 0.2918, 0.617], ["O", 0.1954, 0.3117, 0.7239], ["Ga", 0.0807, 0.6513, 0.9362], ["O", 0.9462, 0.7316, 0.7743], ["Si", 0.4144, 0.2018, 0.8783], ["Ga", 0.0738, 0.8286, 0.7332], ["O", 0.4898, 0.4842, 0.9639], ["O", 0.1468, 0.6995, 0.6719], ["O", 0.074, 0.4817, 0.7048], ["O", 0.8119, 0.1855, 0.8742], ["O", 0.4499, 0.1807, 0.9094], ["O", 0.0506, 0.3104, 0.9054], ["O", 0.8669, 0.1873, 0.7107], ["Ga", 0.9687, 0.8185, 0.6343], ["O", 0.0954, 0.7953, 0.9599], ["O", 0.2713, 0.4842, 0.8657], ["Si", 0.829, 0.9508, 0.9408], ["Ga", 0.8321, 0.508, 0.8261], ["N", 0.1496, 0.8485, 0.6227], ["Ga", 0.5118, 0.8282, 0.9411], ["O", 0.7351, 0.9103, 0.8425], ["O", 0.9682, 0.4896, 0.9601], ["O", 0.1125, 0.9065, 0.8171], ["Ga", 0.9098, 0.3289, 0.6454], ["O", 0.4868, 0.5216, 0.6192], ["Ga", 0.5664, 0.7673, 0.7644], ["O", 0.8433, 0.6423, 0.6177], ["O", 0.3892, 0.1666, 0.6176], ["Ga", 0.4201, 0.0847, 0.9407], ["O", 0.0035, 0.1418, 0.7611], ["Ga", 0.9841, 0.1164, 0.8005], ["N", 0.9649, 0.954, 0.9586], ["Ga", 0.1887, 0.1673, 0.755], ["N", 0.1554, 0.2008, 0.8178], ["Si", 0.4661, 0.4852, 0.6518], ["O", 0.9109, 0.925, 0.7914], ["Ga", 0.3028, 0.4473, 0.7509], ["O", 0.3501, 0.163, 0.9626], ["Si", 0.9343, 0.7908, 0.9455], ["O", 0.647, 0.8574, 0.6168], ["Ga", 0.16, 0.6857, 0.635], ["O", 0.8251, 0.2154, 0.9666], ["O", 0.393, 0.6572, 0.9625], ["O", 0.5464, 0.197, 0.861], ["O", 0.6385, 0.7593, 0.7012], ["N", 0.8092, 0.6547, 0.9636], ["Ga", 0.8257, 0.003, 0.6348], ["O", 0.2074, 0.3853, 0.965], ["Si", 0.353, 0.4951, 0.9511], ["Ga", 0.2664, 0.0366, 0.643], ["O", 0.003, 0.5537, 0.8148], ["N", 0.7148, 0.3017, 0.8203], ["O", 0.7003, 0.7124, 0.7625], ["Si", 0.2724, 0.3562, 0.8025], ["Si", 0.5078, 0.7447, 0.6848], ["O", 0.1962, 0.6275, 0.9154], ["Ga", 0.6556, 0.5129, 0.9469], ["O", 0.3552, 0.4862, 0.9188], ["O", 0.1336, 0.0881, 0.6516], ["Si", 0.4052, 0.4736, 0.8577], ["O", 0.9257, 0.9371, 0.6145], ["Ga", 0.7536, 0.3017, 0.8626], ["O", 0.6871, 0.8878, 0.9614], ["Ga", 0.2049, 0.4793, 0.9], ["Si", 0.0429, 0.8907, 0.7877], ["Si", 0.8245, 0.341, 0.9509], ["O", 0.6925, 0.3326, 0.6229], ["O", 0.6585, 0.5613, 0.91], ["O", 0.5939, 0.0614, 0.7125], ["Si", 0.6698, 0.9629, 0.8186], ["O", 0.9664, 0.7107, 0.9175], ["Si", 0.6603, 0.707, 0.8975], ["Ga", 0.7876, 0.2572, 0.789], ["O", 0.8515, 0.1712, 0.6198], ["Ga", 0.7718, 0.5374, 0.6506], ["O", 0.685, 0.3556, 0.9602], ["O", 0.2701, 0.0816, 0.8661], ["O", 0.9281, 0.8777, 0.7215], ["Ga", 0.8396, 0.618, 0.8887], ["N", 0.3347, 0.3261, 0.7719], ["O", 0.538, 0.8696, 0.6617], ["O", 0.8198, 0.3123, 0.9184], ["Ga", 0.309, 0.7465, 0.7388], ["O", 0.1542, 0.6652, 0.7591], ["N", 0.4098, 0.0603, 0.6664], ["Si", 0.7735, 0.6389, 0.7783], ["O", 0.323, 0.3434, 0.6597], ["O", 0.4005, 0.4549, 0.8239], ["O", 0.5249, 0.0059, 0.6178], ["Ga", 0.3916, 0.9421, 0.6941], ["Ga", 0.2326, 0.0855, 0.8292], ["O", 0.8443, 0.9818, 0.6698], ["O", 0.8989, 0.4848, 0.6662], ["O", 0.4299, 0.3539, 0.8721], ["Ga", 0.0512, 0.3063, 0.7045], ["Si", 0.6104, 0.0213, 0.7455], ["O", 0.2473, 0.8663, 0.7192], ["O", 0.8109, 0.1061, 0.8046], ["Si", 0.8865, 0.2178, 0.9041], ["O", 0.7074, 0.9457, 0.7474], ["N", 0.8245, 0.4904, 0.8647], ["N", 0.4634, 0.9571, 0.9558], ["Si", 0.5082, 0.8592, 0.6294], ["O", 0.925, 0.3892, 0.7659], ["O", 0.5881, 0.8218, 0.8003], ["O", 0.4022, 0.6342, 0.7472], ["Ga", 0.707, 0.7346, 0.8394], ["Si", 0.5466, 0.1615, 0.8268], ["O", 0.7306, 0.206, 0.6661], ["O", 0.657, 0.1567, 0.7633], ["Si", 0.166, 0.2491, 0.648], ["Ga", 0.8197, 0.8334, 0.6898], ["O", 0.3987, 0.7734, 0.7026], ["Si", 0.0221, 0.578, 0.6905], ["O", 0.3513, 0.7299, 0.6195]]}, "definitions": "The barrier for holes is the channel's valence edge less the insulator's, and that for electrons is the insulator's conduction edge less the channel's. By our own rule, the glass's valence edge passes over one filled level for every 20 anions, which in oxides usually puts it 0.2 to 0.7 eV under the highest, and with nitrogen can put it further. Its conduction edge passes over up to as many empty levels that are spread over fewer than ten atoms.", "run_times": ["r²SCAN and HSE06 on the channel's crystal (4 atoms): 11 s on 16 vCPUs (Intel Xeon).", "melt, quench and vibrations of the glass with PET-MAD, 6 runs (118 atoms): 1,770 to 1,941 s each on 4 vCPUs (Intel Xeon).", "r²SCAN relaxation of the glass in the DFT code, 6 runs (118 atoms): 139 to 835 s each on 16 vCPUs (AMD EPYC).", "levels of the glass in the DFT code, once with HSE06 and twice with dielectric-dependent PBE0, 6 runs (118 atoms): 294 to 612 s each on 16 vCPUs (AMD EPYC).", "melt and quench of the insulator on the channel with PET-MAD, 10 runs (307 atoms): 700 to 2,262 s each on 16 vCPUs (AMD EPYC, Intel Xeon).", "r²SCAN relaxation of the stack in the DFT code, 10 runs (397 atoms): 352 to 1,038 s each on 16 vCPUs (AMD EPYC)."]}